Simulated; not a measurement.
{"formula": "ScNiPdIn", "space_group": "F-43m", "property": "orbital make-up of the electronic states", "method": {"name": "r²SCAN, with Löwdin's projections of the states", "program": "our DFT code", "known_error": "In our tests on 61 crystals, our DFT code and VASP agreed within 0.05 eV on a centre and 1 point on a share nine times in ten, but another choice of orbitals often changes a share by 10 to 60% of itself, and typically moves a centre by 0.1 eV, or by 0.3 for an early metal's d and 0.7 for a metal's p."}, "notes": ["Our DFT code projects the states on free atoms' orbitals, made orthogonal by Löwdin's method, and our own script averages over energy, so counts and shares are approximate.", "A shell's centre is the mean energy of the middle 80% of its filled states, over all its element's atoms, and its marks are the means around their 10% and 90% points. Its count includes its share of the bonds, so a formally empty shell has one too.", "Energies are from the Fermi level, and states are counted down to −12 eV, or −17 for Sc 3d, In 5s and In 5p. A shell may have gaps between its marks, so its centre is a mean and needn't be a level. Weight in a distant band can pull a mark far out, and the centre too.", "Densities of states are of both spins, and are converged to about 5%, except beside narrow peaks and in dips. Those at the Fermi level are averaged over about 0.1 eV, so beside a steep edge they take in its tail.", "The rest of the states lies in shells that aren't named, such as most elements' outer s, or in no orbital, as between the atoms. Most metals' empty p shells aren't projected on, so their neighbours' counts and shares take in part of that weight.", "The d shell of Sc is wide enough to take in part of the neighbours' states, so its weight in the filled states and at the Fermi level can be too high.", "These states are calculated without spin–orbit coupling, which would split In 5p."], "structure": {"cell": {"a": 6.392}, "sites": [["Sc", "4a", 0, 0, 0], ["Ni", "4c", 0.25, 0.25, 0.25], ["Pd", "4d", 0.75, 0.75, 0.75], ["In", "4b", 0.5, 0.5, 0.5]], "relaxed_in": "r²SCAN", "starting_structure": "a calculated one from the Open Quantum Materials Database"}, "values": {"filled_shells": {"Sc 3d": {"electrons_per_atom": 1.8, "centre_eV": -2.39, "lower_mark_eV": -5.3, "upper_mark_eV": -0.3}, "Ni 3d": {"electrons_per_atom": 8.9, "centre_eV": -1.65, "lower_mark_eV": -2.6, "upper_mark_eV": -0.9}, "Pd 4d": {"electrons_per_atom": 9.3, "centre_eV": -3.59, "lower_mark_eV": -4.6, "upper_mark_eV": -2.2}, "In 5s": {"electrons_per_atom": 1.2, "centre_eV": -6.41, "lower_mark_eV": -8.0, "upper_mark_eV": -2.1}, "In 5p": {"electrons_per_atom": 2.6, "centre_eV": -3.0, "lower_mark_eV": -5.3, "upper_mark_eV": -0.5}}, "states_at_the_fermi_level_per_eV_per_atom": 0.53, "mean_states_per_eV_per_atom_in_ranges_from_the_fermi_level": {"−1.5 to 0 eV": 0.8, "−0.3 to 0 eV": 0.59, "0 to 0.3 eV": 0.51, "0 to 1.5 eV": 0.44}, "shares_at_the_fermi_level_percent": {"Ni 3d": 28, "Sc 3d": 27, "In 5p": 22, "Pd 4d": 11, "In 5s": 2, "the rest": 10}, "states_at_the_fermi_level_per_eV_per_atom_of_its_element": {"Sc 3d": 0.57, "Ni 3d": 0.61, "Pd 4d": 0.23, "In 5s": 0.046, "In 5p": 0.48}}, "ground_state": {"method": "r²SCAN", "program": "our DFT code", "energy_above_hull_meV_per_atom": 33, "magnetic_order": "none"}, "notes_on_the_results": {"notes": ["Within 1.5 eV of the Fermi level the density of states, per eV and atom and averaged over about 0.1 eV, is highest (3.70) at the lower end of that range. Within 1.5 eV of the Fermi level it is lowest (0.21) at −0.90 eV."]}, "run_times": {"this_property": ["Our DFT code, r²SCAN single point with density of states (4 atoms, 10×10×10 k-mesh, 18×18×18 k-mesh for the density of states): 25 s on 4 vCPUs (AMD EPYC)."]}}